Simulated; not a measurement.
{"formula": "La2Y3Ir2", "space_group": "C2/m", "property": "electric field gradients and quadrupole couplings", "method": {"name": "r²SCAN", "program": "dft", "known_error": "These runs use the DFT code's usual PAW data, as the ground state did."}, "notes": ["The gradients are for atoms at rest. Vzz is the tensor's principal value of largest size. A coupling is the size of eQVzz/h, for the isotope's tabulated quadrupole moment Q (Stone, IAEA, INDC(NDS)-0833, 2021). A site's number counts its element's sites in the structure's order.", "Spin–orbit coupling is left out, which can move the gradients at and beside Ir. In our tests it moved some heavy elements' by next to nothing, and Bi's in Bi₂Se₃ by over half.", "The gradients are those of the magnetic state, whose order, uneven filling of the orbitals or slight distortion can give a site a gradient or an asymmetry that the structure's symmetry forbids. Where it makes a site's atoms differ, the largest is given. An NQR line leaves out the hyperfine field of that order, which would split it."], "caution": "Some of these results are doubtful; see the notes after them.", "values": {"sites": {"La": {"Vzz_1e21_V_per_m2": -6.33, "asymmetry": 0.45, "isotope": "139La", "quadrupole_coupling_size_MHz": 31.5, "highest_NQR_line_MHz": 6.62}, "Y1": {"Vzz_1e21_V_per_m2": 8.6, "asymmetry": 0.43}, "Y2": {"Vzz_1e21_V_per_m2": -2.75, "asymmetry": 0.7}, "Ir": {"Vzz_1e21_V_per_m2": -23.7, "asymmetry": 0.8, "Vzz_axis": "towards a neighbouring Y", "isotope": "191Ir", "quadrupole_coupling_size_MHz": 467, "highest_NQR_line_MHz": 257}}}, "structure": {"cell": {"a": 12.535, "b": 3.842, "c": 9.253, "beta": 116.53}, "sites": [["La", "4i", 0.3273, 0, 0.1979], ["Y", "2a", 0, 0, 0], ["Y", "4i", 0.1205, 0, 0.4219], ["Ir", "4i", 0.3223, 0, 0.7557]], "relaxed_in": "r²SCAN", "starting_structure": "a calculated one from the Alexandria database"}, "ground_state": {"method": "r²SCAN", "program": "dft", "energy_above_hull_meV_per_atom": 29, "magnetic_order": "ferromagnetic", "kind_of_order_is_decided_in_this_method": false}, "notes_on_the_results": {"notes": ["By Löwdin's projections in the DFT code, Ir's d orbitals hold 8.13 electrons, and dxy + dx²−y² − (dxz + dyz)/2 − dz² is −0.01, with z along the axis of Vzz. These counts move charge from anions to cations, so they compare only between sites with like neighbours, and to about 0.03 electron. A positive imbalance makes Vzz more positive, but uneven p orbitals, which aren't counted, often outweigh it.", "The gradient at Ir is less sure than the known error says.", "At La, Y1 and Y2, a coarser mesh of k-points may change the gradient by up to a quarter, or by 0.04 × 10²¹ V/m² where it is small.", "The remaining notes are on the crystal's structure and ground state.", "The magnetic order is undecided, since a rougher run with opposed spins, which are slight within the atomic spheres, ended near or below parallel spins and wasn't followed up. DFT often gives a metal weak moments that the real one lacks, so this one's may not be real.", "We don't give the band gap with spin–orbit coupling, which is in doubt."]}, "run_times": {"this_property": ["r²SCAN single point with electric field gradients (7 atoms, 2,100 k-points, spin-polarised): 9.0 min on 16 vCPUs (Intel Xeon).", "r²SCAN single point with electric field gradients on a coarser k-mesh as a check (7 atoms, 960 k-points, spin-polarised): 4.0 min on 16 vCPUs (Intel Xeon).", "r²SCAN single point (7 atoms, 432 k-points, spin-polarised): 68 s on 16 vCPUs (AMD EPYC).", "Together these used 3.8 vCPU-hours."]}}